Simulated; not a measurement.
{"formula": "Cs3Sb2Br9", "space_group": "P-3m1", "property": "relaxed structure and ground state", "method": {"name": "r²SCAN0", "program": "dft", "in_general": "The crystal is relaxed with density functional theory in a plane-wave PAW code, using r²SCAN0, a hybrid of r²SCAN with a quarter of exact exchange, with spin. DFT starts from a learned potential's guess (PET-MAD or PET-OMat) where that lies near the starting structure, and from the starting structure too where the guess goes far. A few collinear magnetic orders are tried wherever a moment survives, and the relaxation keeps the starting symmetry unless such an order lowers it. All this is at 0 K, for perfectly ordered crystals, without zero-point energy, spin–orbit coupling, a Hubbard U or long-range dispersion forces. Here r²SCAN relaxes each crystal first and searches its magnetic orders. r²SCAN0 then relaxes it again on a coarser k-mesh, and its energy is corrected to the usual mesh by the change that r²SCAN shows between the two. In HSE06, where we tested it, that leaves an error of about 2 meV per atom in an insulator, and up to 20 in a metal. Where both functionals give a crystal no moments and a gap of over 0.15 eV, and r²SCAN shows that the coarser mesh displaces its structure, that is corrected in the same way."}, "structure": {"cell": {"a": 7.974, "c": 9.764}, "sites": [["Cs", "1a", 0, 0, 0], ["Cs", "2d", "1/3", "2/3", 0.3265], ["Sb", "2d", "1/3", "2/3", 0.8106], ["Br", "3e", 0.5, 0, 0], ["Br", "6i", 0.173, 0.827, 0.6627]], "relaxed_in": "r²SCAN0", "starting_structure": "a measured one from the Crystallography Open Database", "before_relaxation": {"space_group": "P-3m1", "cell": {"a": 7.93, "c": 9.716}, "sites": [["Cs", "1a", 0, 0, 0], ["Cs", "2d", "1/3", "2/3", 0.315], ["Sb", "2d", "1/3", "2/3", 0.82], ["Br", "3e", 0.5, 0, 0], ["Br", "6i", 0.163, 0.837, 0.655]]}}, "values": {"volume_Å3_per_atom": 38.4, "density_g_per_cm3": 4.2, "formation_energy_eV_per_atom": -1.379, "band_gap_eV": 3.26, "least_direct_gap_eV": 3.29, "magnetic_order": "none"}, "measured": ["Measured at an unlisted temperature: a = 7.930 Å and c = 9.716 Å (Izvestiya Akademii Nauk SSSR, Neorganicheskie Materialy 29, 410, 1993; COD 1537138). The relaxed volume is 1.6% larger. In the measured cell, the relaxed fractional coordinates put every atom within 0.16 Å of its measured place."], "notes_on_the_results": {"notes": ["Relaxed Cs₃Sb₂Br₉: space group P-3m1, 14 atoms in the primitive cell, 38.40 Å³ per atom, 4.20 g/cm³", "Neighbours: Cs1 has 12 Br (6 at 3.99 and 6 at 4.07 Å) [CsBr₁₂ cuboctahedron]. Cs2 has 12 Br (3 at 3.93, 3 at 3.96 and 6 at 3.99 Å) [CsBr₁₂ cuboctahedron]. Sb has 6 Br (3 at 2.64 and 3 at 2.95 Å). Br1 has 2 Sb at 2.95 Å (180° apart) and 4 Cs (2 at 3.93 and 2 at 3.99 Å). Br2 has 1 Sb at 2.64 Å and 4 Cs (1 at 3.96, 2 at 3.99 and 1 at 4.07 Å).", "DFT ends in this structure both from the starting structure and from a learned potential's guess.", "Formation energy: −1.379 eV per atom, from bcc Cs (space group Im-3m), rhombohedral Sb (space group R-3m) and solid Br₂ (space group Cmce).", "Magnetism: no moments.", "r²SCAN had relaxed the crystal to 38.59 Å³ per atom.", "Band gap (r²SCAN0): 3.26 eV, indirect, from Γ to a point near k = (0.01, 0.24, 0.39). The least direct gap is 3.29 eV, at Γ. On this structure r²SCAN's gap is 2.14 eV, and its least direct gap is 2.16 eV. Here k is in the reciprocal axes of the conventional cell."]}, "run_times": {"this_calculation": ["r²SCAN single point, 4 runs (14 atoms): from 6 s (18 k-points) to 22 s (18 k-points, spin-polarised) on 4 vCPUs, summing to 51 s.", "r²SCAN relaxation, 3 runs (14 atoms): from 14 s (18 k-points, 5 steps) to 22 s (100 k-points, 2 steps) on 4 vCPUs, summing to 53 s.", "r²SCAN0 relaxation (14 atoms, 18 k-points, 7 steps): 58 s on 16 vCPUs (AMD EPYC).", "r²SCAN single point with band energies, 2 runs (14 atoms, 18 k-points): 5 s (bands at 30 k-points) and 11 s (bands at 44 k-points) on 16 vCPUs.", "r²SCAN single point with band energies (14 atoms, 18 k-points, bands at 21 k-points): 10 s on 4 vCPUs (AMD EPYC).", "r²SCAN0 single point with band energies (14 atoms, 18 k-points, bands at 1 k-point): 22 s on 16 vCPUs (AMD EPYC).", "Together these used 33 vCPU-minutes."]}}